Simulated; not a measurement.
{"formula": "Mg5Pd4Sn", "space_group": "P4/mmm", "property": "relaxed structure and formation energy", "method": {"name": "r²SCAN", "program": "dft", "known_error": "On alloys and other crystals with few anions or none in our tests, it missed measured formation enthalpies by 0.05 eV per atom and volumes by 1.5% on average. Its competing phases and elements may have used any of our builds. Put on one zero, their energies agreed within 0.13 meV per atom in nine of ten, but about one magnetic run in fifty ended in another state."}, "notes": ["A learned potential took the relaxation's first steps, and DFT finished it. No distortion of lower symmetry was looked for, except any that an order of spins or orbitals brings, so the crystal may be unstable against one.", "The values with spin–orbit coupling rest on a further run, with no atom moved. All the others leave it out.", "The hull is built from a list of measured and predicted phases of these elements, in the same method. Most of those were relaxed by a learned potential and then loosely by DFT, which in a few left the potential's cell as it was.", "In our tests the cohesive energies of 22 transition metals missed by 0.4 eV per atom on average, and a compound carries its elements' errors in proportion.", "The states at the Fermi level are averaged over about 0.1 eV.", "A label such as Mg1 counts that element's sites, in the structure's order.", "The formation energy is relative to hcp Mg, fcc Pd (ferromagnetic in r²SCAN, unlike the real metal; the moments lower that metal by about 10 meV per Pd atom) and grey Sn.", "Our list of phases has no other structure of this formula, so none was compared.", "r²SCAN puts grey tin, the reference for Sn, about 0.1 eV per atom too far below white tin, the metal (against the real difference in Mehl et al., arXiv:2010.07168). So a metal's formation energy can be about 0.1 eV too high for each Sn atom, as our fit to measured intermetallics also finds, with a wide scatter. That changes its energy above the hull only where elemental Sn is a competing phase."], "structure": {"cell": {"a": 3.127, "c": 17.622}, "sites": [["Mg", "1a", 0, 0, 0], ["Mg", "2g", 0, 0, 0.1819], ["Mg", "2g", 0, 0, 0.3646], ["Pd", "2h", 0.5, 0.5, 0.0902], ["Pd", "2h", 0.5, 0.5, 0.2739], ["Sn", "1d", 0.5, 0.5, 0.5]], "relaxed_in": "r²SCAN", "before_relaxation": {"source": "a calculated one from the Alexandria database", "space_group": "P4/mmm", "cell": {"a": 3.197, "c": 17.262}, "sites": [["Mg", "1a", 0, 0, 0], ["Mg", "2g", 0, 0, 0.1836], ["Mg", "2g", 0, 0, 0.3675], ["Pd", "2h", 0.5, 0.5, 0.0913], ["Pd", "2h", 0.5, 0.5, 0.2768], ["Sn", "1d", 0.5, 0.5, 0.5]]}}, "values": {"formation_energy_eV_per_atom": -0.601, "energy_above_hull_meV_per_atom": 23, "cohesive_energy_eV_per_atom": 3.42, "band_gap_eV": 0.0, "states_at_fermi_level_per_eV_per_atom": 0.33, "unenhanced_sommerfeld_coefficient_mJ_per_K2_per_mol_of_atoms": 0.79, "density_g_per_cm3": 6.42, "volume_Å3_per_atom": 17.23, "magnetic_order": "none", "formation_energy_with_spin_orbit_eV_per_atom": -0.598, "band_gap_with_spin_orbit_eV": 0.0, "states_at_fermi_level_with_spin_orbit_per_eV_per_atom": 0.33, "dimensions_of_bonding": 3, "is_polar": false, "nearest_neighbours_Å": {"Mg–Pd": 2.72, "Sn–Sn": 3.13}, "neighbours": {"Mg1": "8 Pd at 2.72 Å and 6 Mg (4 at 3.13 and 2 at 3.21 Å)", "Mg2": "8 Pd at 2.74 Å and 6 Mg (4 at 3.13, 1 at 3.21 and 1 at 3.22 Å)", "Mg3": "4 Pd at 2.73 Å, 5 Mg (4 at 3.13 and 1 at 3.22 Å) and 4 Sn at 3.25 Å", "Pd1": "8 Mg (4 at 2.72 and 4 at 2.74 Å) and 6 Pd (4 at 3.13, 1 at 3.18 and 1 at 3.24 Å)", "Pd2": "8 Mg (4 at 2.73 and 4 at 2.74 Å) and 4 Pd at 3.13 Å", "Sn": "4 Sn at 3.13 Å and 8 Mg at 3.25 Å"}, "shortest_distances_of_other_pairs_Å": {"Pd–Sn": 3.98}, "lowest_mixture_of_other_formulas": [{"formula": "MgPd", "space_group": "Pm-3m", "share_of_atoms": 0.68, "formation_energy_eV_per_atom": -0.717, "structure_is_from": "the Materials Project"}, {"formula": "Mg2Sn", "space_group": "Fm-3m", "share_of_atoms": 0.18, "formation_energy_eV_per_atom": -0.26, "structure_is_from": "the Materials Project"}, {"formula": "Mg2Pd3Sn2", "space_group": "R3m", "share_of_atoms": 0.14, "formation_energy_eV_per_atom": -0.64, "structure_is_from": "OQMD"}], "energy_above_that_mixture_meV_per_atom": 23}, "notes_on_the_results": {"notes": ["The relaxed crystal is itself among the listed phases, one from Alexandria.", "No lower state came from starting with parallel spins."]}, "run_times": {"relaxation_and_ground_state": ["The learned potential PET-MAD, first guess at the structure, which DFT may not use (10 atoms): 14 s on 4 vCPUs (AMD EPYC).", "r²SCAN single point, 5 runs (10 atoms): from 9 s (196 k-points, light settings) to 18 s (196 k-points, spin-polarised, light settings) on 4 vCPUs (AMD EPYC), summing to 69 s.", "r²SCAN relaxation, 2 runs (10 atoms): 13 s (484 k-points, 7 steps) and 19 s (288 k-points, 9 steps) on 16 vCPUs (AMD EPYC).", "r²SCAN single point with band energies (10 atoms, 324 k-points, bands at 162 k-points): 11 s on 16 vCPUs (AMD EPYC).", "r²SCAN single point with density of states (10 atoms, 98 k-points, 784-point k-mesh for the density of states): 11 s on 4 vCPUs (AMD EPYC).", "r²SCAN+SOC single point with density of states (10 atoms, 98 k-points, 784-point k-mesh for the density of states): 20 s on 16 vCPUs (AMD EPYC).", "Together these used 23 vCPU-minutes."]}}